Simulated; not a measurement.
{"subject": "Diffusion of Ru along the coincidence interface of Ir(111) with Si-terminated 3C-SiC(111)", "series": ["Solutes and the host's own atoms diffusing along the coincidence interface of Ir(111) with Si-terminated 3C-SiC(111), in which the moving element changes", "Diffusion of Ru along interfaces of Ir (fcc), in which the liner or cap changes"], "method": "Plane-wave PAW r²SCAN, at a cutoff of 570 eV, with no spin–orbit coupling, zero-point energy, tunnelling or entropy. The periodic cell has 144 sites and one defect, 9.4 Å from its images. Its size is fixed, as are the atoms at its second interface, 13.2 Å away through the Ir and 10.3 Å on the other side. The perfect crystal's cell has 108 sites, and meshes that are about as dense. A learned potential proposed the defect's forms and the hops between them, some of several atoms at once, from 4.5 Å into the Ir, where heights are negative, to 1.0 Å beyond the interface. The guest wasn't tried on the sites of the SiC or inside that, where it may lie lower. An optimiser of ours then relaxed on r²SCAN's forces the forms that might be lowest, and the forms and saddles of the lowest routes, aiming at 0.03 eV/Å, on 6 k-points and with a Gaussian smearing of 0.25 eV. Those runs had no spin. It passed by those of the host's hops that the potential, corrected by the case's DFT results, put about 0.3 eV or more under their route's top. Hops in which atoms pass from site to site in a ring round the cell were left out. Each relaxed hop was traced from end to end, in steps that move no atom by more than about 1 Å, so a short one may have no points but its ends and its top. No frequencies were calculated. Each energy is a single point on 31 k-points, with a search for lower electronic states, extrapolated from a smearing of 0.15 eV. There the program solves a few k-points and interpolates to the rest, and the search's trials take a coarser mesh. The other methods are such single points on r²SCAN's deciding structures, on 31 k-points, scaled to their own volume of Ir: PBEsol (390 eV, lengths × 0.9959) and RPBE (390 eV, lengths × 1.011). Lengths, charges and moments are r²SCAN's. A route is a chain of hops that carries Ru on without end, at least partly along the named direction, and its migration barrier is its highest point over that defect's lowest form. A guest and its vacancy or extra atom travel together, within about half the cell's width, so routes on which they part are left out. Each activation energy counts from the lowest state in its own cell, so where the interface binds the mover it can have a higher one than the crystal and still carry more. An activation energy adds the cost of forming that defect from the lowest state of Ru in the same cell, with the host's atoms taken from or given to the perfect crystal.", "known_errors": "In random cases without a gap, a second search, twice as hard and on another potential, changed the easiest direction's value by 0.03 eV on average (2% of the mean value), and by over 0.1 eV in 4 of 32, and the other direction's by 0.02 eV on average (1% of the mean value), and by over 0.1 eV in 3 of 32. In tests, mostly of metals' grain boundaries, a new search in a cell of about twice the area changed the easiest direction's value by 0.15 eV on average (8% of the mean value), and by over 0.1 eV in 7 of 12, and the other direction's by 0.13 eV on average (6% of the mean value), and by over 0.1 eV in 3 of 11. One ordered boundary or interface at 0 K isn't a real one, which is more disordered and has many routes.", "lab_check": "This sort missed its lab check, of activation energies along wires' interfaces. Differences between liners or caps were off by 0.39 eV, or 128% of their measured size. Real liners and caps are often amorphous, and ours are crystals.", "clean_interface": {"method": "r²SCAN", "surface_cells_of_wire_and_partner": [4, 3], "angle_between_their_shortest_lattice_vectors_deg": 30.0, "wire_strain_percent": 0, "partner_principal_strains_percent": [1.9, 1.9], "wire_thickness_A": 13.2, "partner_thickness_A": 10.3, "wire_atoms_in_a_full_layer": 12, "wire_atoms_added_at_the_interface": 0, "wires_outer_layers": [{"atoms": 12, "spacing_from_the_partners_first_layer_A": 2.29}], "pairs_across_the_interface": {"Ir-C": {"shortest_A": 2.82}, "Ir-Si": {"shortest_A": 2.41, "within_3.02_A": {"pairs_per_nm2": 23.4, "mean_A": 2.69}}}, "work_of_separation_J_m2": 4.42, "work_of_parting_one_layer_within_the_wire_J_m2": 4.22, "found_by": "learned potentials' searches over translations and the number of the wire's atoms, with the lowest forms relaxed in r²SCAN. The orientation and termination were chosen, and the interface was kept sharp."}, "doubts": ["Some of these results are doubtful; see the notes after them."], "in_the_perfect_crystal": [{"defect": "Ru on a site", "searched": {"PET-MAD": {"starts": 5, "forms": 1}, "r²SCAN": {"forms": 1}}, "forms": [{"form": "A", "Ru": {"neighbours_A": {"Ir": [2.71, 2.71, 2.71, 2.71, 2.71, 2.71, 2.71, 2.71, 2.71, 2.71, 2.71, 2.71]}, "next_atom_beyond_those_A": 3.84, "Voronoi_volume_A3": 14.0, "from_the_nearest_Ir_site_A": 0.0, "Bader_charge_e": 0.38}, "over_the_lowest_form_eV": {"r²SCAN": 0.0}}], "lowest_form_over_the_lowest_state_of_Ru_here_eV": {"r²SCAN": 0.0, "PBEsol": 0.0, "RPBE": 0.0}}, {"defect": "Ru in place of Ir, with one Ir vacancy", "searched": {"PET-MAD": {"starts": 20, "forms": 5, "paths": 9}, "r²SCAN": {"forms": 5, "paths": 2}}, "forms": [{"form": "A", "Ru": {"neighbours_A": {"Ir": [2.7, 2.7, 2.7, 2.7, 2.71, 2.71, 2.72, 2.72, 2.72, 2.72, 2.73, 2.73]}, "next_atom_beyond_those_A": 3.83, "Voronoi_volume_A3": 14.1, "from_the_nearest_Ir_site_A": 0.02, "Bader_charge_e": 0.4}, "emptiest_Ir_site_before_it_was_emptied": {"neighbours_A": {"Ir": [2.72, 2.72, 2.72, 2.72, 2.72, 2.72, 2.72, 2.72, 2.72, 2.72, 2.72, 2.72]}, "next_atom_beyond_those_A": 3.84, "Voronoi_volume_A3": 14.2}, "nearest_atom_to_that_site_now_A": 2.68, "Ru_to_that_A": 5.42, "over_the_lowest_form_eV": {"r²SCAN": 0.0}}, {"form": "B", "Ru": {"neighbours_A": {"Ir": [2.71, 2.71, 2.71, 2.71, 2.71, 2.71, 2.71, 2.71, 2.71, 2.71, 2.73, 2.73]}, "next_atom_beyond_those_A": 3.84, "Voronoi_volume_A3": 14.1, "from_the_nearest_Ir_site_A": 0.0, "Bader_charge_e": 0.38}, "emptiest_Ir_site_before_it_was_emptied": {"neighbours_A": {"Ir": [2.72, 2.72, 2.72, 2.72, 2.72, 2.72, 2.72, 2.72, 2.72, 2.72, 2.72, 2.72]}, "next_atom_beyond_those_A": 3.84, "Voronoi_volume_A3": 14.2}, "nearest_atom_to_that_site_now_A": 2.68, "Ru_to_that_A": 6.08, "over_the_lowest_form_eV": {"r²SCAN": 0.03}}, {"form": "C", "Ru": {"neighbours_A": {"Ir": [2.67, 2.68, 2.68, 2.68, 2.69, 2.69, 2.7, 2.72, 2.72, 2.72, 2.72]}, "next_atom_beyond_those_A": 3.8, "Voronoi_volume_A3": 14.9, "from_the_nearest_Ir_site_A": 0.02, "Bader_charge_e": 0.39}, "emptiest_Ir_site_before_it_was_emptied": {"neighbours_A": {"Ir": [2.72, 2.72, 2.72, 2.72, 2.72, 2.72, 2.72, 2.72, 2.72, 2.72, 2.72, 2.72]}, "next_atom_beyond_those_A": 3.84, "Voronoi_volume_A3": 14.2}, "nearest_atom_to_that_site_now_A": 2.67, "Ru_to_that_A": 2.7, "over_the_lowest_form_eV": {"r²SCAN": 0.14}}], "lowest_form_over_the_lowest_state_of_Ru_here_eV": {"r²SCAN": 1.66, "PBEsol": 1.9, "RPBE": 1.57}, "main_hops": [{"hop": 1, "between_forms": ["C", "C"], "atoms_that_move_A": [["Ru", 2.68]], "Ru_at_the_top": {"neighbours_A": {"Ir": [2.47, 2.47, 2.47, 2.47, 2.92, 2.92, 2.93, 2.93]}, "next_atom_beyond_those_A": 3.58, "Voronoi_volume_A3": 17.6, "Bader_charge_e": 0.53, "moment_muB": 1.6}, "top_over_its_two_ends_eV": {"r²SCAN": [2.61, 2.61]}, "top_over_the_lowest_form_eV": {"r²SCAN": 2.76}}], "lowest_route_in_any_direction": {"hops_in_a_repeat": 4, "repeat_A": 2.72, "highest_hop": 1, "migration_barrier_eV": {"r²SCAN": 2.76, "PBEsol": 3.0, "RPBE": 2.68}}}, {"defect": "Ru as an interstitial, or on a site beside an interstitial Ir atom", "not_calculated": "The learned potential put this defect's forms, and any routes that it found, over 1 eV above another's."}], "at_the_interface": [{"defect": "Ru on a site", "searched": {"PET-MAD": {"starts": 20, "forms": 4}, "r²SCAN": {"forms": 4}}, "forms": [{"form": "A", "Ru": {"height_A": -3.35, "neighbours_A": {"Ir": [2.68, 2.68, 2.69, 2.69, 2.69, 2.71, 2.71, 2.71, 2.71, 2.72, 2.72, 2.73]}, "next_atom_beyond_those_A": 3.8, "Voronoi_volume_A3": 14.0, "from_the_nearest_Ir_site_A": 0.01, "Bader_charge_e": 0.4}, "over_the_lowest_form_eV": {"r²SCAN": 0.0}}, {"form": "B", "Ru": {"height_A": -1.13, "neighbours_A": {"Ir": [2.66, 2.66, 2.67, 2.69, 2.69, 2.69, 2.77, 2.77, 2.77], "C": [2.77], "Si": [2.96, 2.96, 2.96]}, "next_atom_beyond_those_A": 3.85, "Voronoi_volume_A3": 14.7, "from_the_nearest_Ir_site_A": 0.02, "Bader_charge_e": 0.34}, "over_the_lowest_form_eV": {"r²SCAN": 0.05}}], "lowest_form_over_the_lowest_state_of_Ru_here_eV": {"r²SCAN": 0.0, "PBEsol": 0.0, "RPBE": 0.0}}, {"defect": "Ru in place of Ir, with one Ir vacancy", "searched": {"PET-MAD": {"starts": 96, "forms": 64, "paths": 172}, "r²SCAN": {"forms": 13, "paths": 6, "further_tops_looked_at": 12}}, "forms": [{"form": "A", "Ru": {"height_A": -1.1, "neighbours_A": {"Ir": [2.67, 2.67, 2.68, 2.7, 2.7, 2.7, 2.78, 2.78, 2.79], "C": [2.72], "Si": [2.93, 2.94, 2.94]}, "next_atom_beyond_those_A": 3.87, "Voronoi_volume_A3": 14.7, "from_the_nearest_Ir_site_A": 0.05, "Bader_charge_e": 0.36}, "emptiest_Ir_site_before_it_was_emptied": {"height_A": -1.15, "neighbours_A": {"Ir": [2.67, 2.67, 2.67, 2.7, 2.7, 2.7, 2.77, 2.77, 2.77], "C": [2.82], "Si": [2.97, 2.97, 2.97]}, "next_atom_beyond_those_A": 3.84, "Voronoi_volume_A3": 14.8}, "nearest_atom_to_that_site_now_A": 2.62, "Ru_to_that_A": 5.44, "over_the_lowest_form_eV": {"r²SCAN": 0.0}}, {"form": "B", "Ru": {"height_A": -3.33, "neighbours_A": {"Ir": [2.66, 2.69, 2.69, 2.7, 2.7, 2.71, 2.72, 2.72, 2.72, 2.72, 2.73, 2.74]}, "next_atom_beyond_those_A": 3.78, "Voronoi_volume_A3": 14.0, "from_the_nearest_Ir_site_A": 0.02, "Bader_charge_e": 0.39}, "emptiest_Ir_site_before_it_was_emptied": {"height_A": -1.15, "neighbours_A": {"Ir": [2.67, 2.67, 2.67, 2.7, 2.7, 2.7, 2.77, 2.77, 2.77], "C": [2.82], "Si": [2.97, 2.97, 2.97]}, "next_atom_beyond_those_A": 3.84, "Voronoi_volume_A3": 14.8}, "nearest_atom_to_that_site_now_A": 2.62, "Ru_to_that_A": 4.7, "over_the_lowest_form_eV": {"r²SCAN": 0.05}}, {"form": "C", "Ru": {"height_A": -3.35, "neighbours_A": {"Ir": [2.67, 2.69, 2.69, 2.7, 2.71, 2.71, 2.71, 2.71, 2.71, 2.72, 2.74, 2.74]}, "next_atom_beyond_those_A": 3.79, "Voronoi_volume_A3": 14.0, "from_the_nearest_Ir_site_A": 0.01, "Bader_charge_e": 0.39}, "emptiest_Ir_site_before_it_was_emptied": {"height_A": -1.15, "neighbours_A": {"Ir": [2.67, 2.67, 2.67, 2.7, 2.7, 2.7, 2.77, 2.77, 2.77], "C": [2.82], "Si": [2.97, 2.97, 2.97]}, "next_atom_beyond_those_A": 3.84, "Voronoi_volume_A3": 14.8}, "nearest_atom_to_that_site_now_A": 2.62, "Ru_to_that_A": 4.7, "over_the_lowest_form_eV": {"r²SCAN": 0.06}}, {"form": "D", "Ru": {"height_A": -3.34, "neighbours_A": {"Ir": [2.63, 2.66, 2.67, 2.68, 2.68, 2.69, 2.72, 2.73, 2.73, 2.74, 2.74]}, "next_atom_beyond_those_A": 3.78, "Voronoi_volume_A3": 14.9, "from_the_nearest_Ir_site_A": 0.05, "Bader_charge_e": 0.4}, "emptiest_Ir_site_before_it_was_emptied": {"height_A": -3.37, "neighbours_A": {"Ir": [2.71, 2.71, 2.71, 2.71, 2.71, 2.71, 2.72, 2.72, 2.72, 2.73, 2.73, 2.73]}, "next_atom_beyond_those_A": 3.82, "Voronoi_volume_A3": 14.2}, "nearest_atom_to_that_site_now_A": 2.64, "Ru_to_that_A": 2.68, "over_the_lowest_form_eV": {"r²SCAN": 0.4}}, {"form": "E", "Ru": {"height_A": -3.36, "neighbours_A": {"Ir": [2.67, 2.68, 2.68, 2.69, 2.7, 2.7, 2.7, 2.71, 2.71, 2.72, 2.72]}, "next_atom_beyond_those_A": 3.75, "Voronoi_volume_A3": 15.0, "from_the_nearest_Ir_site_A": 0.02, "Bader_charge_e": 0.38}, "emptiest_Ir_site_before_it_was_emptied": {"height_A": -3.35, "neighbours_A": {"Ir": [2.69, 2.7, 2.7, 2.7, 2.7, 2.71, 2.71, 2.72, 2.73, 2.73, 2.73, 2.74]}, "next_atom_beyond_those_A": 3.8, "Voronoi_volume_A3": 14.2}, "nearest_atom_to_that_site_now_A": 2.6, "Ru_to_that_A": 2.7, "over_the_lowest_form_eV": {"r²SCAN": 0.48}}, {"form": "F", "Ru": {"height_A": -3.35, "neighbours_A": {"Ir": [2.67, 2.67, 2.67, 2.68, 2.69, 2.69, 2.71, 2.72, 2.72, 2.72, 2.73]}, "next_atom_beyond_those_A": 3.75, "Voronoi_volume_A3": 14.9, "from_the_nearest_Ir_site_A": 0.03, "Bader_charge_e": 0.38}, "emptiest_Ir_site_before_it_was_emptied": {"height_A": -3.35, "neighbours_A": {"Ir": [2.69, 2.7, 2.7, 2.7, 2.7, 2.71, 2.71, 2.72, 2.73, 2.73, 2.73, 2.74]}, "next_atom_beyond_those_A": 3.8, "Voronoi_volume_A3": 14.2}, "nearest_atom_to_that_site_now_A": 2.6, "Ru_to_that_A": 2.7, "over_the_lowest_form_eV": {"r²SCAN": 0.49}}, {"form": "G", "Ru": {"height_A": -3.34, "neighbours_A": {"Ir": [2.67, 2.67, 2.68, 2.69, 2.7, 2.7, 2.7, 2.7, 2.71, 2.71, 2.73]}, "next_atom_beyond_those_A": 3.71, "Voronoi_volume_A3": 14.9, "from_the_nearest_Ir_site_A": 0.06, "Bader_charge_e": 0.38}, "emptiest_Ir_site_before_it_was_emptied": {"height_A": -1.14, "neighbours_A": {"Si": [2.41], "Ir": [2.67, 2.69, 2.72, 2.72, 2.72, 2.72, 2.73, 2.74, 2.77]}, "next_atom_beyond_those_A": 3.35, "Voronoi_volume_A3": 14.8}, "nearest_atom_to_that_site_now_A": 2.31, "Ru_to_that_A": 2.7, "over_the_lowest_form_eV": {"r²SCAN": 0.79}}], "lowest_form_over_the_lowest_state_of_Ru_here_eV": {"r²SCAN": 1.26, "PBEsol": 1.51, "RPBE": 1.2}, "main_hops": [{"hop": 1, "between_forms": ["D", "F"], "atoms_that_move_A": [["Ru", 2.66]], "Ru_at_the_top": {"height_A": -3.25, "neighbours_A": {"Ir": [2.44, 2.46, 2.49, 2.52, 2.71, 2.84, 3.01, 3.03]}, "next_atom_beyond_those_A": 3.44, "Voronoi_volume_A3": 17.4, "Bader_charge_e": 0.54, "moment_muB": 1.52}, "top_over_its_two_ends_eV": {"r²SCAN": [2.42, 2.34]}, "top_over_the_lowest_form_eV": {"r²SCAN": 2.82}}, {"hop": 2, "between_forms": ["one that isn't listed", "one that isn't listed"], "atoms_that_move_A": [["Ir", 2.64]], "Ir_at_the_top": {"height_A": -2.17, "neighbours_A": {"Ir": [2.47, 2.48, 2.53, 2.55, 2.75], "Ru": [2.77]}, "next_atom_beyond_those_A": 3.11, "Voronoi_volume_A3": 18.0, "Bader_charge_e": 0.03}, "top_over_the_lowest_form_eV": {"r²SCAN": 2.9}}, {"hop": 3, "between_forms": ["E", "G"], "atoms_that_move_A": [["Ir", 2.63]], "Ir_at_the_top": {"height_A": -2.19, "neighbours_A": {"Ru": [2.43], "Ir": [2.49, 2.53, 2.56, 2.71, 2.73]}, "next_atom_beyond_those_A": 3.19, "Voronoi_volume_A3": 17.9, "Bader_charge_e": 0.02}, "top_over_its_two_ends_eV": {"r²SCAN": [2.45, 2.15]}, "top_over_the_lowest_form_eV": {"r²SCAN": 2.93}}], "lowest_route_along_[-101]": {"hops_in_a_repeat": 11, "repeat_A": {"[-101]": 2.72, "[1-21]": 4.71}, "highest_hop": 3, "migration_barrier_eV": {"r²SCAN": 2.93, "PBEsol": 2.95, "RPBE": 2.74}}, "lowest_route_along_[1-21]": {"hops_in_a_repeat": 11, "repeat_A": {"[-101]": 2.72, "[1-21]": 4.71}, "highest_hop": 3, "migration_barrier_eV": {"r²SCAN": 2.93, "PBEsol": 2.95, "RPBE": 2.74}}}, {"defect": "Ru as an interstitial, or on a site beside an interstitial Ir atom", "searched": {"PET-MAD": {"starts": 130, "forms": 62, "paths": 1513}, "r²SCAN": {"forms": 12, "paths": 9, "further_tops_looked_at": 15}}, "forms": [{"form": "A", "Ru": {"height_A": -3.44, "neighbours_A": {"Ir": [2.64, 2.65, 2.66, 2.68, 2.71, 2.71, 2.72, 2.72, 2.72, 2.72, 2.73, 2.75]}, "next_atom_beyond_those_A": 3.81, "Voronoi_volume_A3": 13.9, "from_the_nearest_Ir_site_A": 0.11, "Bader_charge_e": 0.4}, "Ir_atom_farthest_off_a_site": {"height_A": 0.73, "neighbours_A": {"C": [2.21, 2.22, 2.23], "Si": [2.26, 2.29, 2.29], "Ir": [2.45, 2.61]}, "next_atom_beyond_those_A": 2.97, "Voronoi_volume_A3": 11.2, "from_the_nearest_Ir_site_A": 2.2}, "Ru_to_that_A": 4.25, "host_atoms_well_off_their_sites": 3, "over_the_lowest_form_eV": {"r²SCAN": 0.0}}, {"form": "B", "Ru": {"height_A": 0.69, "neighbours_A": {"C": [2.21, 2.21, 2.26], "Si": [2.24, 2.27, 2.27], "Ir": [2.4, 2.6]}, "next_atom_beyond_those_A": 2.95, "Voronoi_volume_A3": 11.0, "from_the_nearest_Ir_site_A": 2.15, "Bader_charge_e": -0.33}, "host_atoms_well_off_their_sites": 1, "over_the_lowest_form_eV": {"r²SCAN": 0.08}}, {"form": "C", "Ru": {"height_A": -1.34, "neighbours_A": {"Ir": [2.58, 2.58, 2.61, 2.63, 2.63, 2.69, 2.7, 2.72, 2.72, 2.95], "Si": [2.78, 2.81, 3.3], "C": [3.16]}, "next_atom_beyond_those_A": 3.7, "Voronoi_volume_A3": 13.9, "from_the_nearest_Ir_site_A": 0.19, "Bader_charge_e": 0.3}, "Ir_atom_farthest_off_a_site": {"height_A": 0.72, "neighbours_A": {"C": [2.21, 2.22, 2.23], "Si": [2.26, 2.28, 2.28], "Ir": [2.45], "Ru": [2.61]}, "next_atom_beyond_those_A": 2.95, "Voronoi_volume_A3": 11.2, "from_the_nearest_Ir_site_A": 2.2}, "Ru_to_that_A": 2.61, "host_atoms_well_off_their_sites": 3, "over_the_lowest_form_eV": {"r²SCAN": 0.09}}, {"form": "D", "Ru": {"height_A": 0.72, "neighbours_A": {"C": [2.14, 2.21, 2.27], "Si": [2.26, 2.27, 2.27], "Ir": [2.39]}, "next_atom_beyond_those_A": 2.66, "Voronoi_volume_A3": 10.9, "from_the_nearest_Ir_site_A": 2.11, "Bader_charge_e": -0.24}, "host_atoms_well_off_their_sites": 1, "over_the_lowest_form_eV": {"r²SCAN": 0.42}}, {"form": "E", "Ru": {"height_A": 0.65, "neighbours_A": {"C": [1.76]}, "next_atom_beyond_those_A": 2.27, "Voronoi_volume_A3": 12.2, "from_the_nearest_Ir_site_A": 2.19, "Bader_charge_e": -0.22}, "host_atoms_well_off_their_sites": 1, "over_the_lowest_form_eV": {"r²SCAN": 1.14}}], "lowest_form_over_the_lowest_state_of_Ru_here_eV": {"r²SCAN": 3.55, "PBEsol": 3.58, "RPBE": 3.25}, "main_hops": [{"hop": 1, "between_forms": ["one that isn't listed", "one that isn't listed"], "atoms_that_move_A": [["Ru", 1.51]], "Ru_at_the_top": {"height_A": 0.72, "neighbours_A": {"C": [1.79]}, "next_atom_beyond_those_A": 2.23, "Voronoi_volume_A3": 12.1, "Bader_charge_e": -0.1, "moment_muB": 0.39}, "top_over_the_lowest_form_eV": {"r²SCAN": 1.22}}, {"hop": 2, "between_forms": ["D", "E"], "atoms_that_move_A": [["Ru", 2.09], ["Si", 0.87], ["Si", 0.84]], "Ru_at_the_top": {"height_A": 0.64, "neighbours_A": {"C": [1.67]}, "next_atom_beyond_those_A": 2.3, "Voronoi_volume_A3": 11.8, "Bader_charge_e": -0.59}, "top_over_its_two_ends_eV": {"r²SCAN": [0.88, 0.15]}, "top_over_the_lowest_form_eV": {"r²SCAN": 1.3}}], "lowest_route_along_[-101]": {"hops_in_a_repeat": 6, "repeat_A": {"[-101]": 2.72, "[1-21]": 4.71}, "highest_hop": 2, "migration_barrier_eV": {"r²SCAN": 1.3, "PBEsol": 1.35, "RPBE": 1.06}}, "lowest_route_along_[1-21]": {"hops_in_a_repeat": 6, "repeat_A": {"[-101]": 2.72, "[1-21]": 4.71}, "highest_hop": 2, "migration_barrier_eV": {"r²SCAN": 1.3, "PBEsol": 1.35, "RPBE": 1.06}}}], "result": {"in the perfect crystal": {"carried_in_r²SCAN_by": "Ru in place of Ir, with one Ir vacancy", "activation_energy_eV": {"r²SCAN": 4.42, "PBEsol": 4.9, "RPBE": 4.26}}, "along [-101]": {"carried_in_r²SCAN_by": "Ru in place of Ir, with one Ir vacancy", "activation_energy_eV": {"r²SCAN": 4.19, "PBEsol": 4.45, "RPBE": 3.94}}, "along [1-21]": {"carried_in_r²SCAN_by": "Ru in place of Ir, with one Ir vacancy", "activation_energy_eV": {"r²SCAN": 4.19, "PBEsol": 4.45, "RPBE": 3.94}}, "segregation_energy_eV_negative_if_bound": {"r²SCAN": 0.0, "PBEsol": 0.0, "RPBE": 0.0}, "easiest_top_over_the_lowest_state_in_the_perfect_crystal_eV": {"r²SCAN": 4.19, "PBEsol": 4.45, "RPBE": 3.93}, "easiest_direction_less_the_perfect_crystal_eV": {"r²SCAN": -0.23, "PBEsol": -0.45, "RPBE": -0.32}, "agreement": "The methods agree on the sign. In r²SCAN, PBEsol and RPBE the activation energy is lower along the interface. They span 0.22 eV, or 49% of the largest.", "with_the_segregation_energy_counted": {"about": "That difference plus the segregation energy is the change in the activation energy of the flux of Ru, while it's dilute and in equilibrium with the perfect crystal. A strongly bound one soon fills its sites, and then gains less.", "easiest_direction_less_the_perfect_crystal_eV": {"r²SCAN": -0.23, "PBEsol": -0.45, "RPBE": -0.32}, "agreement": "The methods agree on the sign. In r²SCAN, PBEsol and RPBE that flux has a lower activation energy along the interface. They span 0.22 eV, or 49% of the largest."}, "log10_rates": {"about": "The common logarithm of (kT/h) exp(−E/kT), per second, with that activation energy as E. The prefactor is assumed, and entropies and correlation are left out, so it may be off by a few powers of ten.", "at_100_C": {"easiest direction": {"r²SCAN": -43.7, "PBEsol": -47.2, "RPBE": -40.3, "spread": 6.9}, "perfect crystal": {"r²SCAN": -46.8, "PBEsol": -53.3, "RPBE": -44.6, "spread": 8.7}}, "at_400_C": {"easiest direction": {"r²SCAN": -18.2, "PBEsol": -20.2, "RPBE": -16.4, "spread": 3.8}, "perfect crystal": {"r²SCAN": -19.9, "PBEsol": -23.5, "RPBE": -18.7, "spread": 4.8}}}}, "structures": {"of": "Ru in place of Ir, with one Ir vacancy, at the interface, relaxed in r²SCAN", "cell_A": [[8.1561, 4.7089, 0.0], [-8.1561, 4.7089, 0.0], [0.0, 0.0, 23.4848]], "interface_at_z_A": 11.74, "symbols": "Si Si Si C C C Si Si Si C C C Si Si Si C C C Ir Ir Ir Ir Ir Ir Ir Ir Ir Ir Ir Ir Si Si Si C C C Si Si Si C C C Si Si Si C C C Si Si Si C C C Si Si Si C C C Si Si Si C C C Si Si Si C C C Si Si Si C C C Si Si Si C C C Ir Ir Ir Ir Ir Ir Ir Ir Ir Ir Ir Ir Ir Ir Ir Ir Ir Ir Ir Ir Ir Ir Ir Ir Ir Ir Ir Ir Ir Ir Ir Ir Ir Ir Ir Ir Ir Ir Ir Ir Ir Ir Ir Ir Ir Ir Ir Ir Ir Ir Ir Ir Ir Ir Ir Ir Ir Ir Ru", "lowest_form_A": [[2.73, 1.57, 20.45], [-2.7, 4.69, 20.45], [-0.01, 3.13, 20.45], [-1.8, 3.13, 20.97], [0.91, 1.56, 21.09], [0.91, 4.7, 21.06], [0.01, 6.28, 20.45], [-5.42, 9.4, 20.45], [-2.72, 7.84, 20.45], [-4.52, 7.84, 20.97], [-1.8, 6.27, 21.09], [-1.8, 9.41, 21.06], [5.45, 6.28, 20.45], [0.02, 9.4, 20.45], [2.71, 7.84, 20.45], [0.91, 7.84, 20.97], [3.63, 6.27, 21.09], [3.63, 9.41, 21.06], [0.9, 3.14, 23.01], [2.29, 0.78, 23.01], [4.99, 0.76, 23.01], [-1.8, 3.13, 23.06], [-1.82, 7.85, 23.01], [-0.43, 5.49, 23.01], [2.27, 5.46, 23.01], [-4.52, 7.84, 23.06], [3.62, 7.85, 23.01], [5.01, 5.49, 23.01], [7.7, 5.46, 23.01], [0.91, 7.84, 23.06], [2.82, 1.56, 12.88], [2.68, 4.63, 12.89], [-0.04, 3.21, 12.88], [-1.81, 3.14, 13.58], [0.91, 1.56, 13.36], [0.91, 4.7, 13.59], [0.91, 4.7, 15.44], [-1.8, 3.13, 15.44], [0.91, 1.56, 15.37], [-0.89, 1.56, 16.03], [-0.91, 4.7, 16.05], [1.82, 3.12, 16.03], [1.82, 3.12, 17.93], [-0.89, 1.56, 17.93], [-0.9, 4.7, 17.93], [-2.72, 4.71, 18.55], [0.02, 3.13, 18.55], [2.72, 1.55, 18.55], [0.05, 6.27, 12.85], [-0.04, 9.33, 12.88], [-2.73, 7.88, 12.85], [-4.52, 7.84, 13.58], [-1.8, 6.27, 13.42], [-1.81, 9.4, 13.59], [-1.8, 9.4, 15.44], [-4.52, 7.84, 15.44], [-1.8, 6.27, 15.37], [-3.61, 6.27, 16.05], [-3.62, 9.41, 16.04], [-0.9, 7.83, 16.05], [-0.9, 7.83, 17.93], [-3.61, 6.27, 17.93], [-3.62, 9.41, 17.93], [-5.44, 9.41, 18.55], [-2.7, 7.84, 18.55], [0.0, 6.26, 18.55], [5.52, 6.27, 12.89], [5.42, 9.37, 12.85], [2.69, 7.91, 12.89], [0.91, 7.83, 13.58], [3.63, 6.27, 13.41], [3.64, 9.41, 13.59], [3.64, 9.41, 15.44], [0.91, 7.84, 15.44], [3.63, 6.27, 15.39], [1.83, 6.27, 16.04], [1.81, 9.42, 16.03], [4.54, 7.83, 16.04], [4.54, 7.83, 17.93], [1.83, 6.27, 17.93], [1.82, 9.41, 17.93], [0.0, 9.41, 18.55], [2.74, 7.84, 18.55], [5.44, 6.26, 18.55], [2.27, 2.34, 1.75], [0.91, 4.7, 1.68], [-1.81, 4.71, 1.75], [-0.44, 2.34, 1.75], [3.63, 1.55, 3.94], [2.28, 3.91, 3.96], [-0.44, 3.92, 3.94], [0.91, 1.56, 3.98], [4.99, 0.78, 6.17], [-1.8, 3.13, 6.2], [0.92, 3.13, 6.18], [2.27, 0.77, 6.18], [-1.8, 4.72, 8.41], [-0.43, 2.33, 8.43], [2.26, 2.34, 8.43], [0.9, 4.71, 8.4], [-0.42, 3.88, 10.58], [3.59, 1.56, 10.58], [2.3, 3.97, 10.6], [-0.45, 7.04, 1.75], [-1.81, 9.4, 1.68], [-4.53, 9.42, 1.75], [-3.15, 7.05, 1.75], [0.92, 6.26, 3.94], [-0.45, 8.62, 3.94], [-3.16, 8.63, 3.94], [-1.81, 6.27, 3.98], [2.26, 5.5, 6.17], [-4.52, 7.84, 6.2], [-1.79, 7.84, 6.17], [-0.45, 5.47, 6.17], [-4.52, 9.41, 8.39], [-3.14, 7.04, 8.41], [-0.47, 7.04, 8.41], [-1.81, 9.39, 8.4], [-3.11, 8.54, 10.58], [0.82, 6.27, 10.58], [-0.42, 8.66, 10.58], [4.99, 7.04, 1.75], [3.63, 9.4, 1.68], [0.91, 9.42, 1.75], [2.28, 7.05, 1.75], [6.36, 6.27, 3.96], [4.99, 8.62, 3.94], [2.27, 8.62, 3.96], [3.63, 6.27, 3.97], [7.71, 5.49, 6.18], [0.92, 7.84, 6.2], [3.65, 7.84, 6.17], [4.99, 5.47, 6.17], [0.92, 9.43, 8.43], [2.27, 7.05, 8.4], [5.0, 7.05, 8.39], [3.65, 9.41, 8.4], [2.31, 8.57, 10.6], [3.63, 6.27, 10.61], [6.29, 6.27, 10.6], [5.04, 8.71, 10.58], [0.92, 1.56, 10.64]], "top_of_the_easiest_route_A": [[2.73, 1.57, 20.45], [-2.7, 4.69, 20.45], [-0.01, 3.13, 20.45], [-1.8, 3.13, 20.97], [0.91, 1.56, 21.09], [0.91, 4.7, 21.06], [0.01, 6.28, 20.45], [-5.42, 9.4, 20.45], [-2.72, 7.84, 20.45], [-4.52, 7.84, 20.97], [-1.8, 6.27, 21.09], [-1.8, 9.41, 21.06], [5.45, 6.28, 20.45], [0.02, 9.4, 20.45], [2.71, 7.84, 20.45], [0.91, 7.84, 20.97], [3.63, 6.27, 21.09], [3.63, 9.41, 21.06], [0.9, 3.14, 23.01], [2.29, 0.78, 23.01], [4.99, 0.76, 23.01], [-1.8, 3.13, 23.06], [-1.82, 7.85, 23.01], [-0.43, 5.49, 23.01], [2.27, 5.46, 23.01], [-4.52, 7.84, 23.06], [3.62, 7.85, 23.01], [5.01, 5.49, 23.01], [7.7, 5.46, 23.01], [0.91, 7.84, 23.06], [2.82, 1.52, 12.9], [2.71, 4.62, 12.86], [0.06, 3.03, 12.84], [-1.74, 3.1, 13.52], [0.96, 1.46, 13.48], [0.91, 4.63, 13.51], [0.92, 4.66, 15.41], [-1.78, 3.11, 15.41], [0.93, 1.52, 15.42], [-0.88, 1.55, 16.04], [-0.9, 4.69, 16.02], [1.82, 3.1, 16.04], [1.82, 3.11, 17.93], [-0.89, 1.55, 17.93], [-0.9, 4.69, 17.92], [-2.71, 4.7, 18.54], [0.02, 3.12, 18.55], [2.73, 1.54, 18.55], [0.09, 6.23, 12.85], [-0.01, 9.3, 12.89], [-2.76, 7.93, 12.89], [-4.52, 7.82, 13.58], [-1.8, 6.24, 13.39], [-1.79, 9.4, 13.59], [-1.8, 9.4, 15.45], [-4.52, 7.82, 15.44], [-1.8, 6.26, 15.38], [-3.6, 6.25, 16.04], [-3.62, 9.4, 16.04], [-0.89, 7.81, 16.03], [-0.9, 7.82, 17.93], [-3.61, 6.26, 17.93], [-3.62, 9.4, 17.93], [-5.43, 9.4, 18.55], [-2.7, 7.83, 18.55], [0.01, 6.25, 18.54], [5.52, 6.25, 12.86], [5.41, 9.31, 12.89], [2.7, 7.88, 12.86], [0.92, 7.79, 13.57], [3.65, 6.25, 13.41], [3.65, 9.37, 13.6], [3.64, 9.38, 15.45], [0.92, 7.81, 15.43], [3.64, 6.25, 15.38], [1.83, 6.24, 16.02], [1.83, 9.38, 16.06], [4.56, 7.81, 16.03], [4.55, 7.82, 17.93], [1.83, 6.25, 17.92], [1.82, 9.39, 17.94], [0.01, 9.4, 18.55], [2.74, 7.82, 18.54], [5.45, 6.25, 18.55], [2.27, 2.34, 1.76], [0.91, 4.7, 1.68], [-1.82, 4.72, 1.75], [-0.44, 2.35, 1.74], [3.63, 1.58, 3.95], [2.26, 3.93, 3.95], [-0.46, 3.94, 3.94], [0.9, 1.57, 3.97], [5.0, 0.79, 6.21], [-1.81, 3.17, 6.2], [0.9, 3.16, 6.17], [2.26, 0.8, 6.17], [-0.44, 2.36, 8.38], [2.22, 2.39, 8.43], [-1.07, 4.55, 9.56], [0.76, 1.88, 10.75], [3.5, 1.59, 10.6], [2.31, 4.02, 10.58], [-0.46, 7.05, 1.75], [-1.81, 9.42, 1.69], [-4.54, 9.43, 1.75], [-3.16, 7.06, 1.75], [0.9, 6.29, 3.96], [-0.46, 8.64, 3.95], [-3.18, 8.64, 3.95], [-1.82, 6.28, 3.97], [2.26, 5.53, 6.16], [-4.53, 7.85, 6.22], [-1.81, 7.83, 6.19], [-0.48, 5.48, 6.17], [-4.51, 9.46, 8.39], [-3.17, 7.05, 8.46], [-0.54, 6.98, 8.43], [-1.79, 9.43, 8.36], [-3.18, 8.74, 10.59], [-1.92, 6.48, 10.97], [0.78, 6.26, 10.54], [-0.44, 8.77, 10.6], [4.98, 7.06, 1.74], [3.62, 9.41, 1.68], [0.9, 9.43, 1.75], [2.27, 7.06, 1.76], [6.34, 6.28, 3.95], [4.98, 8.64, 3.95], [2.26, 8.65, 3.95], [3.64, 6.29, 3.97], [7.69, 5.51, 6.17], [0.89, 7.84, 6.22], [3.65, 7.87, 6.18], [4.99, 5.5, 6.17], [0.9, 9.44, 8.4], [2.28, 7.07, 8.38], [5.0, 7.14, 8.39], [3.61, 9.47, 8.37], [2.22, 8.63, 10.59], [3.56, 6.37, 10.6], [6.26, 6.35, 10.57], [4.91, 8.73, 10.64], [1.0, 4.71, 8.29]]}, "notes_on_the_results": {"doubts": ["For Ru in place of Ir, with one Ir vacancy, in the perfect crystal: the final single point at its highest point in any direction is magnetic, which lowers it by 0.11 eV in r²SCAN, and it wasn't relaxed in that state."]}, "run_times": ["search for forms and paths on the learned potential PET-MAD, 30 runs (107 to 145 atoms): 2 to 4,686 s each on 8 vCPUs (AMD EPYC, Intel Xeon).", "search for forms and paths on the learned potential PET-MAD, 3 runs (143 to 145 atoms): 49 to 6,986 s each on 16 vCPUs (AMD EPYC).", "force constants on the learned potential PET-MAD, from which DFT's optimiser starts, 23 runs (143 to 145 atoms): 39 to 182 s each on 8 vCPUs (AMD EPYC, Intel Xeon).", "r²SCAN relaxations of forms, paths and saddles in the DFT code, 29 runs (143 to 145 atoms): 11 to 161 s each on one H100.", "r²SCAN single point, with a search for lower electronic states, in the DFT code, 23 runs (107 to 145 atoms): 45 to 67 s each on one H100.", "PBEsol stresses of the perfect crystal, for its lattice, in the DFT code (1 atoms): 5 s on 16 vCPUs (AMD EPYC).", "PBEsol single point, with a search for lower electronic states, in the DFT code, 12 runs (107 to 145 atoms): 20 to 36 s each on one H100.", "RPBE stresses of the perfect crystal, for its lattice, in the DFT code (1 atoms): 5 s on 16 vCPUs (AMD EPYC).", "RPBE single point, with a search for lower electronic states, in the DFT code, 12 runs (107 to 145 atoms): 21 to 35 s each on one H100.", "r²SCAN single point, with a search for lower electronic states, in the DFT code, 2 runs (108 to 144 atoms): 42 to 49 s each on one H200.", "PBEsol single point, with a search for lower electronic states, in the DFT code, 2 runs (108 to 144 atoms): 110 to 323 s each on 16 vCPUs (AMD EPYC).", "RPBE single point, with a search for lower electronic states, in the DFT code, 2 runs (108 to 144 atoms): 113 to 300 s each on 16 vCPUs (AMD EPYC).", "r²SCAN relaxations of forms, paths and saddles in the DFT code, 7 runs (107 to 108 atoms): 342 to 1,075 s each on 8 vCPUs (AMD EPYC 9755, Intel Xeon).", "r²SCAN single point, with a search for lower electronic states, in the DFT code (108 atoms): 365 s on 16 vCPUs (AMD EPYC)."]}